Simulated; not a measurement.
{"formula": "Ag3Ge5P6", "space_group": "I-43m", "property": "lattice thermal conductivity", "of": {"temperature_K": 600}, "method": {"name": "the phonons' Boltzmann equation with three-phonon, four-phonon and isotope scattering, and wave-like tunnelling between branches, on forces from r²SCAN", "program": "The DFT code, phono3py 4.13 and FourPhonon 1.3, with our own scripts for the force constants", "known_error": "In our tests near 300 K, some in PBEsol, crystals that were too anharmonic for this method or had imaginary modes came out at 0.3 to 4 times the measured value."}, "notes": ["Wavevectors q are in the reciprocal axes of the conventional cell."], "caution": "Some of these results are doubtful; see the notes after them.", "values": {"conductivity_W_per_m_K": null}, "structure": {"cell": {"a": 10.358}, "sites": [["Ag", "12e", 0.1951, 0, 0], ["Ge", "8c", 0.2123, 0.2123, 0.2123], ["Ge", "12d", 0.25, 0.5, 0], ["P", "24g", 0.1284, 0.1284, 0.6391]], "relaxed_in": "r²SCAN", "starting_structure": "a measured one from the Crystallography Open Database"}, "ground_state": {"method": "r²SCAN", "program": "dft", "energy_above_hull_meV_per_atom": 0, "magnetic_order": "none"}, "notes_on_the_results": {"notes": ["The conductivity isn't settled, since at 600 K the calculated widths of its phonons are on average 12.4% of their frequencies, and we trust this perturbation theory only up to 8%. Without four-phonon scattering, whose calculated rates are unsure once they are so high, the mean width would be 6.6%. The fitted force constants give no imaginary phonon.", "The solution itself came to 0.47 W/(m K), as a mean over directions. That and the figures below may be far off, and count as no values. In our tests, crystals that were too anharmonic mostly came out at 0.4 to 0.9 times their measured conductivities, but CuI at 4 times. The force constants were fitted to the forces in 46 randomly displaced supercells, with Born charges found by perturbation theory with r²SCAN.", "The heat capacity is 2.03 MJ/(m³ K). In displacements as large as classical thermal motion's, the cubic forces are 23% of the harmonic ones. The strongest bonds set that figure, which says little of a loosely held atom. Over all the modes, most of which carry little heat, the phonons' widths are on average 12.4% of their frequencies, and would be 6.6% without four-phonon scattering. Four-phonon collisions make 31% of the scattering of those that carry the heat.", "Half of the heat is carried by phonons below 65 cm⁻¹, and nine tenths below 347, in a spectrum that reaches 386 and whose widest gap runs from 194 to 289. Half is carried by free paths of over 1.2 nm, in modes that hold 2.3% of the heat capacity. Half is carried by phonons that are faster than 1.3 km/s, and half by those that live longer than 1.1 ps. These medians follow whichever modes still carry the heat, so more scattering can raise them.", "By frequency, in steps of 50 cm⁻¹ from zero, the shares of the heat are 44, 17, 10, 4, 0, 1, 15 and 10%. By branch, counted from the lowest at each wavevector, the first 6 carry 2, 0, 1, 7, 11 and 23%, and the other 78 together 56%.", "These are the 8 modes with the largest shares of the heat on this mesh of 125 wavevectors, each with its number of equivalent wavevectors, its frequency, speed and lifetime, and their joint share: branch 6 at q = (1/5, 1/5, 0), ×12, 41 cm⁻¹, 3.0 km/s, 3.1 ps, 22.4%; branch 5 at q = (2/5, 1/5, 1/5), ×24, 38 cm⁻¹, 1.3 km/s, 4.2 ps, 9.1%; branch 4 at q = (2/5, 1/5, 1/5), ×24, 37 cm⁻¹, 1.7 km/s, 0.95 ps, 3.1%; branch 7 at q = (3/5, 2/5, 1/5), ×24, 59 cm⁻¹, 1.8 km/s, 0.94 ps, 3.0%; branch 7 at q = (3/5, 1/5, 0), ×24, 66 cm⁻¹, 1.8 km/s, 0.63 ps, 2.1%; branch 1 at q = (1/5, 1/5, 0), ×12, 20 cm⁻¹, 1.4 km/s, 1.1 ps, 1.8%; branch 9 at q = (2/5, 0, 0), ×6, 66 cm⁻¹, 2.9 km/s, 0.83 ps, 1.7%; branch 66 at q = (2/5, 1/5, 1/5), ×24, 344 cm⁻¹, 1.0 km/s, 1.5 ps, 1.5%. The modes nearest Γ also stand for the longer waves that the mesh misses, so their shares, and those of the lowest frequencies, depend on the mesh. The four-phonon rates are sampled at random, so the lifetime and share of a mode that is scattered mostly that way can be far off.", "It would be 29% higher without four-phonon scattering, 2% higher with one isotope of each element, and 2% higher by relaxation times. Tunnelling between modes gives 66% of it, or 0.31 W/(m K), which is left out of the shares of the heat above. Our own correction for the longest sound waves, which phono3py's mesh samples poorly, gives 4% of the conductivity. In grains of 100 nm, whose walls scatter every phonon, it is 0.46 W/(m K), or 98% as much. Of the heat in those grains, tunnelling aside, half is carried below 66 cm⁻¹ and nine tenths below 350, and the lowest three branches carry 3%. Tunnelling isn't calculated again for the mean values without four-phonon scattering, with one isotope of each element and in grains, but is held at 0.31 W/(m K).", "By the fitted force constants, the lowest optical mode at Γ is 20 cm⁻¹, with 95% of its kinetic energy on Ag; and the lowest mode of the waves that double the cell, at N, is 23 cm⁻¹, with 94% of its kinetic energy on Ag. Under 40 cm⁻¹ the fit can be off by tens of cm⁻¹, and can hide a weak instability.", "At 600 K its phonons are strongly damped. Heat then also shifts their frequencies, which is left out, and can change the value by a third or more.", "A separate calculation of its harmonic spectrum, by frozen waves, found no imaginary mode at its own wavevectors.", "The remaining notes are on the crystal's structure and ground state.", "At its size, the gap in r²SCAN is typically 20 to 40% too narrow, by our tests, and can be under half the real one."]}, "run_times": {"this_property": ["Drawing of randomly displaced supercells: 2 s on 4 vCPUs (AMD EPYC).", "r²SCAN single point, 50 runs: from 16 s (84 atoms, 4 k-points) to 2.4 min (140 atoms, 12 k-points) on 16 vCPUs (AMD EPYC), summing to 34 min.", "r²SCAN DFPT permittivity and Born charges with their ground state (28 atoms, 5×5×5 k-mesh, further k-points of its own for the field's response): 3.6 min on 16 vCPUs (AMD EPYC).", "phono3py and FourPhonon, phonon Boltzmann transport with three-phonon scattering and randomly sampled four-phonon processes, after a fit of force constants to given forces (28 atoms, 125 three-phonon q-points): 93 s on 16 vCPUs (AMD EPYC).", "Together these used 10 vCPU-hours."]}}